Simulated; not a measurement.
{"formula": "Ba5YTe6", "space_group": "C2/m", "property": "plasma frequency and Fermi velocity", "method": {"name": "r²SCAN+rVV10", "program": "The DFT code and BoltzTraP2 26.3.1", "known_error": "In our tests on 28 metals, its plasma frequencies missed the measured ones by 13% in the median and were mostly too high, most of all in the magnets Fe and FeSn, at 1.7 and 2.6 times the measured."}, "notes": ["BoltzTraP2 interpolated the bands from 150 irreducible k-points. The sums over the Fermi surface are at 300 K, without spin–orbit coupling. The plasma frequency is Drude's, unscreened. All electrons are taken to have one mean free path λ, which isn't calculated. Correlations that make electrons heavier are left out."], "structure": {"cell": {"a": 8.393, "b": 14.511, "c": 8.362, "beta": 109.58}, "sites": [["Ba", "2a", 0, 0, 0], ["Ba", "4g", 0, 0.3269, 0], ["Ba", "4h", 0, 0.1649, 0.5], ["Y", "2d", 0, 0.5, 0.5], ["Te", "4i", 0.2719, 0, 0.739], ["Te", "8j", 0.2324, 0.3449, 0.7336]], "relaxed_in": "r²SCAN+rVV10", "starting_structure": "a calculated one from the Alexandria database"}, "values": {"plasma_frequency_eV": 2.17, "rms_fermi_velocity_1e5_m_per_s": 5.27, "resistivity_times_mean_free_path_1e-16_ohm_m2": 56.6, "lowest_plasma_frequency_eV": 1.99, "highest_plasma_frequency_eV": 2.44, "resistivity_times_mean_free_path_along_best_axis_1e-16_ohm_m2": 45.7, "resistivity_times_mean_free_path_along_worst_axis_1e-16_ohm_m2": 65.9}, "ground_state": {"method": "r²SCAN+rVV10", "program": "dft", "energy_above_hull_meV_per_atom": 31, "magnetic_order": "none"}, "notes_on_the_results": {"notes": ["The plasma frequency is 2.44 eV at 12° from [101], 2.05 at 12° from [10−1] and 1.99 along b, with a root mean square of 2.17. On their own k-mesh, these sums have 0.26 states per eV and atom at the Fermi level.", "The resistivity times λ is 45.7 × 10⁻¹⁶ Ω m² at 13° from [101], 62.5 at 13° from [10−1] and 65.9 along b, with a harmonic mean of 56.6.", "The remaining notes are on the crystal's structure and ground state.", "The ground state's Fermi level lies about 0.5 eV above a gap of about 1.7 eV, with 1 electron between them for every 12 atoms."]}, "run_times": {"this_property": ["r²SCAN+rVV10 single point with band energies, 3 runs (12 atoms, 96 k-points): from 16 s (bands at 55 k-points) to 37 s (bands at 320 k-points) on 16 vCPUs (AMD EPYC), summing to 83 s.", "BoltzTraP2, band interpolation and Boltzmann transport, 2 runs (12 atoms, 3 bands): 3 s (55 irreducible k-points) and 3 s (150 irreducible k-points) on 4 vCPUs (AMD EPYC).", "Together these used 23 vCPU-minutes."]}}